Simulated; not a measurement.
{"formula": "Pb3Bi2S6", "space_group": "Cmcm", "property": "relaxed structure and ground state", "method": {"name": "AM05", "program": "VASP 6.6.1", "in_general": "The crystal is relaxed with density functional theory in VASP, a plane-wave PAW code, using AM05, a GGA functional, with spin. DFT starts from a learned potential's guess (PET-MAD or PET-OMat) where that lies near the starting structure, and from the starting structure too where the guess goes far. A few collinear magnetic orders are tried wherever a moment survives, and the relaxation keeps the starting symmetry unless such an order lowers it. All this is at 0 K, for perfectly ordered crystals, without zero-point energy, spin–orbit coupling, a Hubbard U or long-range dispersion forces. VASP gives the energies, forces and stresses, and our own optimiser moves the atoms and the cell, with the stress corrected for the finite cutoff.", "caveats": ["Spin–orbit coupling, which is left out, may narrow or close this gap. In our tests on 266 insulators with bismuth, pooled over methods from PBE and r²SCAN to hybrids and G₀W₀, it took 0.45 eV off the gap in the median, and up to 1.7.", "The real crystal has Pb and Bi mixed almost equally on two sites. This is an ordered model of it, with Bi on the one that it seems to prefer."]}, "caution": "Some of these results are doubtful; see the notes after them.", "structure": {"cell": {"a": 4.075, "b": 13.408, "c": 20.609}, "sites": [["Pb", "4c", 0, 0.1823, 0.25], ["Bi", "8f", 0, 0.0846, 0.6329], ["Pb", "8f", 0, 0.3576, 0.5468], ["S", "4a", 0, 0, 0], ["S", "4c", 0, 0.8273, 0.25], ["S", "8f", 0, 0.274, 0.1036], ["S", "8f", 0, 0.4518, 0.6647]], "relaxed_in": "AM05", "starting_structure": "a guess, made by exchanging Pb and Bi on two sites of an entry of the Crystallography Open Database", "before_relaxation": {"space_group": "Cmcm", "cell": {"a": 4.09, "b": 13.58, "c": 20.51}, "sites": [["Pb", "4c", 0, 0.1632, 0.25], ["Bi", "8f", 0, 0.082, 0.6428], ["Pb", "8f", 0, 0.3622, 0.5441], ["S", "4a", 0, 0, 0], ["S", "4c", 0, 0.81, 0.25], ["S", "8f", 0, 0.275, 0.087], ["S", "8f", 0, 0.457, 0.673]]}}, "values": {"volume_Å3_per_atom": 25.59, "density_g_per_cm3": 7.27, "band_gap_eV": 0.65, "least_direct_gap_eV": 0.65, "magnetic_order": "none"}, "notes_on_the_results": {"notes": ["Relaxed Pb₃Bi₂S₆: space group Cmcm, 22 atoms in the primitive cell, 25.59 Å³ per atom, 7.27 g/cm³", "Neighbours: Pb1 has 8 S (2 at 2.82, 4 at 3.24 and 2 at 3.26 Å, the nearest two 93° apart). Bi has 6 S at 2.69 to 2.97 Å [BiS₆ octahedron, uneven bonds, angles 84 to 94°]. Pb2 has 6 S at 2.74 to 3.30 Å. S1 has 4 Pb at 2.95 Å and 2 Bi at 2.97 Å. S2 has 2 Bi at 2.69 Å and 2 Pb at 2.82 Å. S3 has 2 Bi at 2.85 Å and 4 Pb (2 at 2.94, 1 at 3.26 and 1 at 3.30 Å). S4 has 3 Pb (1 at 2.74 and 2 at 3.24 Å) and 2 Bi at 2.78 Å.", "DFT ends in this structure from a learned potential's guess. From the starting structure it ends in a similar one, which isn't clearly lower.", "Elemental S couldn't be calculated in AM05, so there is no formation energy.", "Magnetism: no moments survive from a start with parallel spins.", "Band gap (AM05): 0.65 eV, direct, at the zone-boundary point k = (0, 1, 0). Spin–orbit coupling, which is left out, may narrow or close this gap. In our tests on 266 insulators with bismuth, pooled over methods from PBE and r²SCAN to hybrids and G₀W₀, it took 0.45 eV off the gap in the median, and up to 1.7. Here k is in the reciprocal axes of the conventional cell."]}, "run_times": {"this_calculation": ["The learned potential PET-MAD, first guess at the structure, which DFT may not use (22 atoms): 9 s on 4 vCPUs (Intel Xeon).", "VASP, AM05 single point, 4 runs (22 atoms): from 2.0 min to 3.0 min (both of those: 12 k-points, spin-polarised, light settings) on 32 vCPUs, summing to 9.7 min.", "The learned potential PET-OMat, finite-difference Hessian to precondition DFT's relaxation, 3 runs (22 atoms): 8 to 14 s each on 4 vCPUs (AMD EPYC), summing to 34 s.", "VASP, AM05 relaxation, 3 runs (22 atoms): from 5.7 min (24 k-points, 4 steps) to 7.1 min (12 k-points, 6 steps) on 32 vCPUs (AMD EPYC), summing to 19 min.", "VASP, AM05 single point with band energies (22 atoms, 40 k-points, bands at 75 k-points): 9.4 min on 32 vCPUs (AMD EPYC).", "Together these used 20 vCPU-hours."]}}